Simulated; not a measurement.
{"material": "amorphous Zr₀.₇Ti₀.₃O₂ on Si", "family": "amorphous insulators on silicon, germanium and other cubic channels", "design": {"channel": "Si", "host": "Zr", "guest": "Ti", "share": 0.3, "nitrogen": 0}, "what": "band alignment of amorphous Zr₀.₇Ti₀.₃O₂ and Si(001), as the mean of 10 stacks", "method": "A stack is periodic, with two abrupt interfaces on Si(001), and has no native oxide, interlayer, hydrogen or fixed charge. The insulator has just enough extra anions to take the electrons of the faces' cut bonds. The insulator was melted and quenched between the faces by the learned potential PET-MAD, with every mass set to 25 u, under restraints that keep the channel whole, its back bonds free of anions, the anions apart and the film unpolarised. Then r²SCAN relaxed it for up to about eight steps at one k-point, with the channel's inner planes held, and lined up the two sides by the potentials at their atoms. The insulator's edges are medians over 6 cells of the glass alone, which PET-MAD quenched and r²SCAN relaxed. They are from PBE0 with 1/ε∞ of exact exchange, in one snapshot of PET-MAD's zero-point and 300 K vibrations. The channel's edges are HSE06's at r²SCAN's lattice, with the valence edge raised as spin–orbit coupling raises r²SCAN's. The code is our DFT code, but for the channel's lattice and spin–orbit shift and the glass's ε∞, which are VASP's. The optical permittivity is from r²SCAN in VASP.", "check_against_measurements": {"summary": "This method failed its check, against internal photoemission from one group on 12 channels and photoemission from seven groups on silicon. Between channels, a change in the insulator's conduction edge over the channel's valence edge was 0.68 eV off (root mean square), where 0.5 was allowed and predicting no change gives 0.70. A change of insulator was 0.69 eV off for electrons, against 0.64, and 0.87 for holes, against 0.92. Without silica, both were about twice as far off as predicting no change. Against internal photoemission, the conduction edges of insulators other than silica lay 0.5 eV too low on silicon, on average, and 0.5 eV too high on germanium. Barriers for holes were 0.7 eV too high on average, and Al₂O₃'s and HfO₂'s on silicon 0.9 to 2.3 eV too high. Nine of the alloy channels weren't compared, SiGe among them. The channel's gap, which the barrier for electrons subtracts, is unchecked, as are the density, the permittivity and the bonds.", "properties": {}}, "caveats": ["The potential feels no long-range field, and it sets where the ions near the interface end up, and so the interface's dipole. Melting eight pairs again in r²SCAN moved their mean barriers by up to 0.7 eV, and the standard errors leave that out.", "A stack has a gap if r²SCAN gives it over 0.3 eV at its one k-point. The others are averaged in, and the mean is unsound if they are the majority.", "By our own rule, a cell is partly crystallised if its cations' strongest Bragg peak is over half a perfect crystal's. Glassy ones have 0.15 to 0.4 of it, and some lie between.", "The hybrid's gaps of these glasses can miss those of real films by about 2 eV either way. Silica's is 9.9 eV against a measured 8.9 (Afanas'ev and Stesmans, 2000)."], "why_null": "On silicon, melts by this potential put the conduction edges of Al₂O₃, AlN and ZrO₂ 0.9 to 1.7 eV below those from internal photoemission, so such melts' barriers are left null where the cations are mostly Al or mostly Zr.", "against_photoemission": "This very pair wasn't compared. In the check's ZrO₂ on Si, the insulator's conduction edge over the channel's valence edge is 0.57 eV below the median of 3 series of measurements (whose values span 1.0 eV), and the barrier for holes is 0.30 eV above the median of 3 series of measurements (whose values span 0.6 eV). This design may miss by another amount.", "percent_of_stacks_with_a_gap": 70.0, "channel_gap_ev": 1.117, "values": {"electron_barrier_ev": null, "hole_barrier_ev": null, "insulator_gap_ev": 4.975, "density_g_cm3": 4.862, "optical_permittivity": 4.776}, "standard_errors_of_sampling": {"electron_barrier_ev": null, "hole_barrier_ev": null, "insulator_gap_ev": 0.126, "density_g_cm3": 0.036, "optical_permittivity": 0.047}, "standard_deviation_between_stacks_ev": 0.252, "with_the_glass_edges_from": {"r2scan": {"electron_barrier_ev": null, "hole_barrier_ev": null}, "hse06": {"electron_barrier_ev": null, "hole_barrier_ev": null}, "dielectric_dependent_pbe0_at_rest": {"electron_barrier_ev": null, "hole_barrier_ev": null}}, "partly_crystallised_but_counted_with_the_rest": {"stacks": "0 of 10", "cells_of_the_glass": "0 of 6"}, "definitions": "The barrier for holes is the channel's valence edge less the insulator's, and that for electrons is the insulator's conduction edge less the channel's. By our own rule, the glass's valence edge passes over one filled level for every 20 anions, which in oxides usually puts it 0.2 to 0.7 eV under the highest, and with nitrogen can put it further. Its conduction edge passes over up to as many empty levels that are spread over fewer than ten atoms.", "run_times": ["r²SCAN and HSE06 on the channel's crystal in our DFT code (8 atoms): 26 s on 16 vCPUs (Intel Xeon).", "melt, quench and vibrations of the glass with PET-MAD, 6 runs (99 atoms): 1,515 to 1,631 s each on 4 vCPUs (AMD EPYC).", "r²SCAN relaxation of the glass in our DFT code, 6 runs (99 atoms): 95 to 451 s each on 16 vCPUs (AMD EPYC, Intel Xeon).", "levels of the glass in our DFT code, once with HSE06 and twice with dielectric-dependent PBE0, 6 runs (99 atoms): 178 to 382 s each on 16 vCPUs (AMD EPYC, Intel Xeon).", "melt and quench of the insulator on the channel with PET-MAD, 10 runs (215 atoms): 474 to 1,211 s each on 16 vCPUs (AMD EPYC, Intel Xeon).", "r²SCAN relaxation of the stack in our DFT code, 10 runs (215 atoms): 147 to 498 s each on 16 vCPUs (AMD EPYC, Intel Xeon)."]}